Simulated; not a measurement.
{"formula": "Ba6Ga2O", "space_group": "P2_1/c", "property": "plasma frequency and Fermi velocity", "method": {"name": "r²SCAN", "program": "The DFT code and BoltzTraP2 26.3.1", "known_error": "In our tests on 28 metals, its plasma frequencies missed the measured ones by 13% in the median and were mostly too high, most of all in the magnets Fe and FeSn, at 1.7 and 2.6 times the measured."}, "notes": ["BoltzTraP2 interpolated the bands from 1729 irreducible k-points. The sums over the Fermi surface are at 300 K, without spin–orbit coupling. The plasma frequency is Drude's, unscreened. All electrons are taken to have one mean free path λ, which isn't calculated. Correlations that make electrons heavier are left out.", "These are the figures of the magnetic order that is given, and can change much with that order.", "The remaining notes are on the crystal's structure and ground state.", "r²SCAN can give a metal moments that are too large, or that the real one lacks, and can choose the wrong order."], "caution": "The crystal's structure or ground state is in some doubt; see the notes after the results.", "values": {"plasma_frequency_eV": 1.6, "rms_fermi_velocity_1e5_m_per_s": 2.24, "resistivity_times_mean_free_path_1e-16_ohm_m2": 45.6, "lowest_plasma_frequency_eV": 1.45, "highest_plasma_frequency_eV": 1.82, "resistivity_times_mean_free_path_along_best_axis_1e-16_ohm_m2": 38.2, "resistivity_times_mean_free_path_along_worst_axis_1e-16_ohm_m2": 51.1, "spin_polarisation_of_current_percent": -8}, "structure": {"cell": {"a": 7.72, "b": 8.075, "c": 13.543, "beta": 124.61}, "sites": [["Ba", "4e", 0.1327, 0.0209, 0.2356], ["Ba", "4e", 0.2392, 0.7153, 0.0518], ["Ba", "4e", 0.3389, 0.1908, 0.054], ["Ga", "4e", 0.2729, 0.0652, 0.7483], ["O", "2a", 0, 0, 0]], "relaxed_in": "r²SCAN", "starting_structure": "a calculated one from the Alexandria database"}, "ground_state": {"method": "r²SCAN", "program": "dft", "energy_above_hull_meV_per_atom": 17, "magnetic_order": "ferromagnetic", "kind_of_order_is_decided_in_this_method": false}, "notes_on_the_results": {"notes": ["The plasma frequency is 1.82 eV at 11° from a, 1.49 along b and 1.45 at 11° from the normal to the ab plane, with a root mean square of 1.60.", "The resistivity times λ is 38.2 × 10⁻¹⁶ Ω m² at 12° from a, 49.9 along b and 51.1 at 12° from the normal to the ab plane, with a harmonic mean of 45.6.", "The mean plasma frequency is 1.08 eV for the majority spin and 1.17 eV for the minority spin, which add in squares. In these sums the two spins have 0.37 and 0.38 states per eV and atom, with root-mean-square velocities of 2.17 and 2.31 × 10⁵ m/s. With one relaxation time, the current's spin polarisation is 8%, in favour of the minority spin.", "The remaining notes are on the crystal's structure and ground state.", "The magnetic order is undecided, since no order with opposed spins was tried."]}, "run_times": {"this_property": ["r²SCAN single point with band energies, 10 runs (18 atoms, 140 k-points, spin-polarised): from 1.7 min (bands at 39 k-points) to 6.7 min (bands at 865 k-points) on 16 vCPUs (AMD EPYC), summing to 36 min.", "BoltzTraP2, band interpolation and Boltzmann transport, 5 runs (18 atoms, 19 bands): from 2 s (39 irreducible k-points) to 13 s (1,729 irreducible k-points) on 4 vCPUs (AMD EPYC), summing to 26 s.", "Together these used 9.6 vCPU-hours."]}}